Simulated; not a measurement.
{"formula": "Li5AlS4", "space_group": "P2_1/m", "property": "Seebeck coefficient against doping and temperature", "of": {"carriers": "holes"}, "method": {"name": "Boltzmann equation at a constant relaxation time, on HSE06's bands with spin–orbit coupling, as our own script fitted them to its levels and r²SCAN's", "program": "The DFT code and BoltzTraP2 26.3.1", "known_error": "In our only tests with gaps over 1 eV in r²SCAN, on three oxides and TiCoSb, whose gaps reach 2.2 eV, it fell short of all 14 measured coefficients, typically by a third."}, "notes": ["BoltzTraP2 interpolated the bands from 333 k-points that symmetry leaves distinct, and misses further points near the edges by about 2 meV.", "Each mass is that of one parabolic band with as many holes and the same conductivity or Seebeck coefficient.", "The values without an axis are for grains of all orientations side by side. In so low a symmetry the axes are the conductivity's principal ones, which are found anew at each doping and temperature.", "While one sign of carrier conducts, the coefficient depends on how the relaxation time changes with energy, and not on its length. The second set of values has scattering in proportion to the density of states, which in doped crystals missed measurements by more, nearly always falling short, and sometimes had the wrong sign.", "Doping only moves the Fermi level in the static crystal's bands, which is crude at 10²¹ per cm³. Phonon drag and polarons are left out, and whether the crystal can be so doped or so heated isn't calculated.", "The remaining notes are on the crystal's structure and ground state.", "The gap in r²SCAN is typically 20 to 30% too narrow, by our tests."], "caution": "Some of these results are doubtful; see the notes after them.", "values": {"net_doping_per_cm3": [1e+18, 1e+19, 1e+20, 1e+21], "seebeck_coefficient_microvolt_per_K": {"300 K": [547, 349, 162, 45], "600 K": [639, 441, 248, 102], "900 K": [712, 514, 320, 154]}, "seebeck_coefficient_with_scattering_by_density_of_states_microvolt_per_K": {"300 K": [507, 310, 126, -26], "600 K": [584, 386, 191, 13], "900 K": [638, 440, 244, 58]}, "seebeck_coefficient_by_axis_microvolt_per_K": {"best conducting": {"300 K": [539, 342, 153, 25], "600 K": [620, 422, 228, 70], "900 K": [682, 484, 288, 116]}, "second": {"300 K": [569, 372, 183, 92], "600 K": [667, 469, 317, 162], "900 K": [782, 584, 388, 207]}, "third": {"300 K": [588, 390, 199, 52], "600 K": [708, 510, 276, 126], "900 K": [749, 551, 356, 190]}}, "conductivity_over_relaxation_time_1e18_per_ohm_m_s": {"300 K": [0.03, 0.29, 2.8, 18], "600 K": [0.023, 0.23, 2.2, 15], "900 K": [0.016, 0.16, 1.6, 12]}, "conductivity_over_relaxation_time_by_axis_1e18_per_ohm_m_s": {"best conducting": {"300 K": [0.071, 0.7, 6.4, 33], "600 K": [0.05, 0.5, 4.7, 26], "900 K": [0.031, 0.31, 3.0, 20]}, "second": {"300 K": [0.01, 0.1, 1.1, 12], "600 K": [0.01, 0.1, 1.0, 11], "900 K": [0.0096, 0.096, 0.96, 9.4]}, "third": {"300 K": [0.008, 0.081, 0.88, 9.6], "600 K": [0.0097, 0.098, 0.99, 8.2], "900 K": [0.0082, 0.082, 0.8, 6.9]}}, "fermi_level_below_the_valence_band_top_eV": {"300 K": [-0.11, -0.05, 0.03, 0.19], "600 K": [-0.27, -0.15, -0.02, 0.15], "900 K": [-0.47, -0.29, -0.11, 0.1]}, "conductivity_mass_in_electron_masses": {"300 K": [0.95, 0.96, 1.0, 1.6], "600 K": [1.2, 1.2, 1.3, 1.9], "900 K": [1.7, 1.7, 1.8, 2.4]}, "seebeck_mass_in_electron_masses": {"300 K": [1.5, 1.5, 1.5, 1.5], "600 K": [1.5, 1.5, 1.6, 1.9], "900 K": [1.8, 1.8, 1.8, 2.1]}, "highest_power_factor_over_relaxation_time_1e10_W_per_m_K2_s": {"300 K": 7.3, "600 K": 17, "900 K": 28}, "doping_at_that_power_factor_per_cm3": {"300 K": 1e+20, "600 K": 4e+20, "900 K": 1e+21}, "seebeck_coefficient_at_that_power_factor_microvolt_per_K": {"300 K": 153, "600 K": 153, "900 K": 154}, "gap_of_these_bands_eV": 4.67}, "structure": {"cell": {"a": 6.227, "b": 7.785, "c": 6.867, "beta": 90.76}, "sites": [["Li", "2a", 0, 0, 0], ["Li", "2e", 0.0159, 0.25, 0.4642], ["Li", "2e", 0.3446, 0.25, 0.8347], ["Li", "4f", 0.354, 0.5154, 0.3343], ["Al", "2e", 0.6322, 0.25, 0.1739], ["S", "2e", 0.2687, 0.25, 0.175], ["S", "2e", 0.7522, 0.25, 0.8676], ["S", "4f", 0.243, 0.5147, 0.6697]], "relaxed_in": "r²SCAN", "starting_structure": "a calculated one from the Open Quantum Materials Database"}, "ground_state": {"method": "r²SCAN", "program": "dft", "energy_above_hull_meV_per_atom": 10, "magnetic_order": "none"}, "notes_on_the_results": {"notes": ["The bands are r²SCAN's, corrected by a fit to HSE06's own levels at 45 k-points. Near the edges the fit misses a point that is left out of it by about 5 meV, on average.", "The bands have a gap of 4.67 eV, against a gap of 4.20 eV in r²SCAN with spin–orbit coupling.", "Within 0.3 eV of their top, the valence bands have maxima at Γ (one valley) and at Γ (one valley, 0.21 eV lower).", "The highest power factor is sought among the dopings of 10¹⁷ to 10²¹ per cm³ that give the coefficient the carriers' own sign, and leave the Fermi level within 0.5 eV of the gap. At 900 K it is still rising at one of those limits.", "The remaining notes are on the crystal's structure and ground state.", "The crystal lies 10 meV per atom above another structure of this formula, one built by analogy with a form of Li₅AlO₄, in space group Pmmn."]}, "run_times": {"this_property": ["r²SCAN+SOC single point with band energies, 7 runs (20 atoms, 36 k-points): from 8 s (bands at 9 k-points) to 49 s (bands at 143 k-points) on 16 vCPUs (AMD EPYC), summing to 2.9 min.", "Gaussian-process model of a hybrid's correction to the bands, 3 runs: 2 to 3 s each on 4 vCPUs (AMD EPYC), summing to 8 s.", "HSE06+SOC single point with band energies, 2 runs (20 atoms, 16 k-points, light settings): 1.9 min (bands at 16 k-points) and 2.1 min (bands at 20 k-points) on 16 vCPUs (AMD EPYC).", "BoltzTraP2, band interpolation and Boltzmann transport (20 atoms, 14 bands, 333 irreducible k-points): 5 s on 4 vCPUs (AMD EPYC).", "BoltzTraP2, band interpolation and search for valleys (20 atoms, 14 bands, 333 irreducible k-points): 3 s on 4 vCPUs (AMD EPYC).", "Together these used 1.8 vCPU-hours."]}}